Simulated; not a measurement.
{"formula": "Ba5Al2Sn5", "space_group": "C2/m", "property": "plasma frequency and Fermi velocity", "method": {"name": "r²SCAN", "program": "The DFT code and BoltzTraP2 26.3.1", "known_error": "In our tests on 28 metals, its plasma frequencies missed the measured ones by 13% in the median and were mostly too high, most of all in the magnets Fe and FeSn, at 1.7 and 2.6 times the measured."}, "notes": ["BoltzTraP2 interpolated the bands from 352 irreducible k-points. The sums over the Fermi surface are at 300 K, without spin–orbit coupling. The plasma frequency is Drude's, unscreened. All electrons are taken to have one mean free path λ, which isn't calculated. Correlations that make electrons heavier are left out."], "structure": {"cell": {"a": 18.255, "b": 4.438, "c": 13.302, "beta": 124.9}, "sites": [["Ba", "2a", 0, 0, 0], ["Ba", "4i", 0.3134, 0, 0.4146], ["Ba", "4i", 0.382, 0, 0.1919], ["Al", "4i", 0.3797, 0, 0.7426], ["Sn", "2c", 0, 0, 0.5], ["Sn", "4i", 0.0759, 0, 0.3252], ["Sn", "4i", 0.3051, 0, 0.8684]], "relaxed_in": "r²SCAN", "starting_structure": "a calculated one from the Alexandria database"}, "values": {"plasma_frequency_eV": 2.39, "rms_fermi_velocity_1e5_m_per_s": 4.55, "resistivity_times_mean_free_path_1e-16_ohm_m2": 41.9, "lowest_plasma_frequency_eV": 1.19, "highest_plasma_frequency_eV": 3.74, "resistivity_times_mean_free_path_along_best_axis_1e-16_ohm_m2": 18.7, "resistivity_times_mean_free_path_along_worst_axis_1e-16_ohm_m2": 125}, "ground_state": {"method": "r²SCAN", "program": "dft", "energy_above_hull_meV_per_atom": 102, "magnetic_order": "none"}, "notes_on_the_results": {"notes": ["The plasma frequency is 3.74 eV along b, 1.32 at 20° from [101] and 1.19 at 2° from [10−1], with a root mean square of 2.39. On their own k-mesh, these sums have 0.39 states per eV and atom at the Fermi level.", "The resistivity times λ is 18.7 × 10⁻¹⁶ Ω m² along b, 98.5 at 18° from the normal to the ab plane and 125 at 18° from a, with a harmonic mean of 41.9."]}, "run_times": {"this_property": ["r²SCAN single point with band energies, 5 runs (12 atoms, 108 k-points): from 8 s (bands at 60 k-points) to 39 s (bands at 320 k-points) on 16 vCPUs, summing to 1.8 min.", "BoltzTraP2, band interpolation and Boltzmann transport, 3 runs (12 atoms, 6 bands): from 4 s (60 irreducible k-points) to 6 s (352 irreducible k-points) on 4 vCPUs (AMD EPYC), summing to 14 s.", "Together these used 29 vCPU-minutes."]}}